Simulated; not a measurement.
{"formula": "NpIBrF", "space_group": "R3m", "property": "Mössbauer parameters", "of": {"nucleus": "237Np"}, "method": {"name": "r²SCAN+rVV10", "program": "dft", "known_error": "In our tests its isomer shifts missed 6 measured ones by 6 mm/s on average, of a range of 92."}, "notes": ["The parameters are for atoms at rest. They are calculated with harder PAW data than usual. Velocities are for the γ ray of 59.54 keV. The coupling is eQVzz, for the ground level's tabulated quadrupole moment Q of +3886 mb (Stone, IAEA, INDC(NDS)-0833, 2021).", "The isomer shift is against NpAl₂, from the density at the nucleus by a straight line that is fitted to the measured shifts of 6 sites. So few sites, of which only one is in a metal, make the known error itself unsure. The one of Np(VI) was missed by 16 mm/s when it was left out of the fit. We haven't compared this nucleus's calculated couplings with measured ones.", "Spin–orbit coupling is left out, which can move the gradients at and beside Np and I. In our tests it moved some heavy elements' by next to nothing, and Bi's in Bi₂Se₃ by over half.", "The gradients are those of the magnetic state, whose order, uneven filling of the orbitals or slight distortion can give a site a gradient or an asymmetry that the structure's symmetry forbids.", "The remaining notes are on the crystal's structure and ground state.", "A partly filled 5f shell has several states in r²SCAN, and a calculation can end in one that is up to 0.1 eV per atom above the lowest, with another gap and another ranking of the magnetic orders.", "The ground state's moments on neptunium are the spins alone, without the orbital moments that spin–orbit coupling brings. The real moments on neptunium, and their order, may be quite different, or they may vanish.", "r²SCAN puts the filled 5f levels of neptunium too high and the empty ones too low, so the real gap may be much wider than r²SCAN's, as it was by 1.5 to 2 eV in our tests of three dioxides.", "With spin–orbit coupling a gap in r²SCAN+rVV10 is usually too narrow, so it needn't be nearer the real one than the gap without.", "r²SCAN+rVV10 can choose the wrong magnetic order, or give one to a crystal that really has none."], "caution": "The crystal's structure or ground state is in some doubt; see the notes after the results.", "values": {"sites": {"Np": {"isomer_shift_mm_per_s": 34, "quadrupole_coupling_mm_per_s": null}}}, "structure": {"cell": {"a": 4.187, "c": 22.161}, "sites": [["Np", "3a", 0, 0, 0], ["I", "3a", 0, 0, 0.4335], ["Br", "3a", 0, 0, 0.2473], ["F", "3a", 0, 0, 0.6672]], "relaxed_in": "r²SCAN+rVV10", "starting_structure": "a calculated one from the Alexandria database"}, "ground_state": {"method": "r²SCAN+rVV10", "program": "dft", "energy_above_hull_meV_per_atom": 0, "magnetic_order": "ferromagnetic", "kind_of_order_is_decided_in_this_method": false}, "notes_on_the_results": {"notes": ["At Np the calculation gives a quadrupole coupling eQVzz of +58.36 mm/s, from Vzz = +29.8 along c and η = 0, with Vzz in 10²¹ V/m².", "No quadrupole coupling is given as a value, since the f shell may be partly filled, and this calculation can't be relied on for which of its orbitals are filled.", "No hyperfine field is given, since at Np it usually comes mostly from the 5f electrons' orbital moment, which needs spin–orbit coupling.", "The remaining notes are on the crystal's structure and ground state.", "The magnetic order is undecided, since the lowest states are too close to rank with confidence."]}, "run_times": {"this_property": ["r²SCAN+rVV10 single point with electric field gradients (4 atoms, 392 k-points, spin-polarised, 800 eV cutoff): 3.2 min on 4 vCPUs (Intel Xeon)."]}}